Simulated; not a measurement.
{"formula": "Sr2NiZrO6", "space_group": "Fm-3m", "property": "electric field gradients and quadrupole couplings", "method": {"name": "r²SCAN+U (U = 2.4 eV on Ni)", "program": "dft", "known_error": "In our tests on 74 crystals, none a known magnet or with a U, 83 quadrupole couplings lay typically 10% from the measured ones, but small ones can be far off, and in four salts with nearly degenerate d orbitals Fe's Mössbauer splittings were mostly 1.6 to 3 times too large."}, "notes": ["The gradients are for atoms at rest. Vzz is the tensor's principal value of largest size. A coupling is the size of eQVzz/h, for the isotope's tabulated quadrupole moment Q (Stone, IAEA, INDC(NDS)-0833, 2021).", "The remaining notes are on the crystal's structure and ground state.", "In a compound of low-spin Fe, Co or Ni without moments, the gap in r²SCAN+U can be too wide as well as too narrow."], "structure": {"cell": {"a": 7.844}, "sites": [["Sr", "8c", 0.25, 0.25, 0.25], ["Ni", "4a", 0, 0, 0], ["Zr", "4b", 0.5, 0.5, 0.5], ["O", "24e", 0.2379, 0, 0]], "relaxed_in": "r²SCAN+U (U = 2.4 eV on Ni)", "starting_structure": "a calculated one from the Alexandria database"}, "values": {"sites": {"Sr": {"Vzz_1e21_V_per_m2": 0.0}, "Ni": {"Vzz_1e21_V_per_m2": 0.0}, "Zr": {"Vzz_1e21_V_per_m2": 0.0}, "O": {"Vzz_1e21_V_per_m2": 10.7, "asymmetry": 0.0, "Vzz_axis": "along ⟨100⟩ (along its bonds to Ni and Zr)", "isotope": "17O", "quadrupole_coupling_size_MHz": 6.65, "highest_NQR_line_MHz": 2.0}}}, "ground_state": {"method": "r²SCAN+U", "program": "dft", "energy_above_hull_meV_per_atom": 53, "magnetic_order": "none"}, "notes_on_the_results": {"notes": ["Among the atoms of O, Vzz lies along 3 different directions.", "By Löwdin's projections, O's p orbital along the axis of Vzz holds 1.47 electrons, and the two across it 1.74 each on average. These counts move charge from anions to cations, so they compare only between sites with like neighbours, and to about 0.03 electron. In our tests such counts followed large changes of a gradient, but not always those of about 10%."]}, "run_times": {"this_property": ["r²SCAN+U single point with electric field gradients (10 atoms, 7×7×7 k-mesh): 7 s on 4 vCPUs (AMD EPYC).", "r²SCAN+U single point (10 atoms, 7×7×7 k-mesh): 9 s on 4 vCPUs (AMD EPYC).", "Together these used 64 vCPU-seconds."]}}